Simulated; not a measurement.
{"formula": "RaBe2H6", "space_group": "C2/c", "property": "refractive index and optical absorption", "method": {"name": "r²SCAN by independent particles, moved to HSE06's gap, without excitons, local fields, phonons or spin–orbit coupling", "program": "dft", "known_error": "In our tests on 54 crystals with direct gaps over 1.2 eV, it missed the refractive index measured below the gap by 3% on average, while Abbe numbers were about a quarter too high, and absorption near the edge was often only half the measured."}, "notes": ["The onsets share the error of HSE06's gap. In our tests on 150 semiconductors to which it gave 1 to 4 eV, HSE06 missed the measured gap by 0.3 eV on average, and was up to about 1 eV too narrow in ionic ones.", "The remaining notes are on the crystal's structure and ground state.", "Nearly all the compounds of Ra from which the hull is built are copies of like elements' compounds, so a missing competing phase is likelier than usual.", "The gap in r²SCAN is typically 20 to 30% too narrow, by our tests."], "values": {"refractive_index_at_long_wavelengths": 1.88, "electronic_permittivity": 3.53, "refractive_index_at_589_nm": 1.92, "refractive_index_at_589_nm_by_polarisation": {"perpendicular to the bc plane": 1.88, "along b": 1.92, "along c": 1.96}, "birefringence_at_long_wavelengths": 0.069, "birefringence_at_589_nm": 0.075, "abbe_number": 28, "onset_of_direct_absorption_at_1_per_μm_eV": 4.21, "onset_above_band_gap_eV": 0.73, "onset_of_direct_absorption_at_10_per_μm_eV": 5.54, "direct_absorption_at_589_nm_per_μm": 0, "efficiency_of_an_ideal_solar_cell_0.5_μm_thick_by_direct_absorption_percent": 0.2}, "structure": {"cell": {"a": 9.565, "b": 10.228, "c": 4.322, "beta": 109.34}, "sites": [["Ra", "4e", 0, 0.1947, 0.25], ["Be", "8f", 0.209, 0.4397, 0.9629], ["H", "8f", 0.1344, 0.0612, 0.8973], ["H", "8f", 0.1558, 0.3212, 0.8007], ["H", "8f", 0.1491, 0.4494, 0.2352]], "relaxed_in": "r²SCAN", "starting_structure": "a guess, made by putting other elements into another crystal's structure, with its cell estimated from like compounds, by learned potentials and a fit to DFT's volumes"}, "ground_state": {"method": "r²SCAN", "program": "dft", "energy_above_hull_meV_per_atom": 0, "magnetic_order": "none"}, "notes_on_the_results": {"notes": ["Every transition is moved up by 0.58 eV, which makes the least direct gap 3.48 eV, as in HSE06. That is also its band gap.", "The transition across r²SCAN's least direct gap, at Γ, is forbidden or nearly so: its Kane energy 2|p|²/m is under 0.01 eV. The first transition at that point whose mean Kane energy is 1 eV or more lies 2.00 eV higher.", "Direct absorption that is under 1 per μm, but can still matter in a thick piece, begins at the least direct gap of 3.48 eV.", "Some polarisation reaches 1 per μm at 3.82 eV, and at 4.70 eV all of them do, a spread of 0.88 eV. The first polarisation lies at 11° from a and the last along b, 90° apart.", "Up to 10 eV, the mean ε₂, smoothed by 0.1 eV, has a peak of 6.4 at 7.5 eV."]}, "run_times": {"this_property": ["HSE06 single point with band energies (18 atoms, 54 k-points, bands at 2 k-points): 21 s on 16 vCPUs (AMD EPYC).", "r²SCAN single point with independent-particle optics, 2 runs (18 atoms, 81 k-points): 8 s (1 k-point for the optics, 37 empty bands) and 86 s (57 empty bands, k·p interpolation between the k-points) on 4 vCPUs (AMD EPYC).", "Together these used 12 vCPU-minutes."]}}